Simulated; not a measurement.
{"formula": "BaSiF6", "space_group": "R-3m", "property": "Seebeck coefficient against doping and temperature", "of": {"carriers": "electrons"}, "method": {"name": "Boltzmann equation at a constant relaxation time, on HSE06's bands with spin–orbit coupling, as our own script fitted them to its levels and r²SCAN's", "program": "The DFT code and BoltzTraP2 26.3.1"}, "notes": ["BoltzTraP2 interpolated the bands from 94 k-points that symmetry leaves distinct, and misses further points near the edges by about 1 meV.", "Each mass is that of one parabolic band with as many electrons and the same conductivity or Seebeck coefficient.", "The values without an axis are for grains of all orientations side by side.", "While one sign of carrier conducts, the coefficient depends on how the relaxation time changes with energy, and not on its length. The second set of values has scattering in proportion to the density of states, which in doped crystals missed measurements by more, nearly always falling short, and sometimes had the wrong sign.", "The highest power factor is sought among the dopings of 10¹⁷ to 10²¹ per cm³ that give the coefficient the carriers' own sign, and leave the Fermi level within 0.5 eV of the gap.", "Doping only moves the Fermi level in the static crystal's bands, which is crude at 10²¹ per cm³. Phonon drag and polarons are left out, and whether the crystal can be so doped or so heated isn't calculated.", "The remaining notes are on the crystal's structure and ground state.", "The gap of a halide in r²SCAN is typically 25 to 35% too narrow, by our tests."], "caution": "Some of these results are doubtful; see the notes after them.", "values": {"net_doping_per_cm3": [1e+18, 1e+19, 1e+20, 1e+21], "seebeck_coefficient_microvolt_per_K": {"300 K": [-403, -213, -67, null], "600 K": [-493, -297, -123, null], "900 K": [-546, -349, -164, null]}, "seebeck_coefficient_with_scattering_by_density_of_states_microvolt_per_K": {"300 K": [-354, -170, -44, null], "600 K": [-445, -251, -87, null], "900 K": [-496, -300, -122, null]}, "seebeck_coefficient_by_axis_microvolt_per_K": {"a": {"300 K": [-404, -213, -67, null], "600 K": [-493, -297, -123, null], "900 K": [-546, -349, -165, null]}, "c": {"300 K": [-403, -212, -67, null], "600 K": [-492, -297, -123, null], "900 K": [-545, -348, -164, null]}}, "conductivity_over_relaxation_time_1e18_per_ohm_m_s": {"300 K": [0.056, 0.56, 5.4, null], "600 K": [0.055, 0.55, 5.3, null], "900 K": [0.054, 0.54, 5.2, null]}, "conductivity_over_relaxation_time_by_axis_1e18_per_ohm_m_s": {"a": {"300 K": [0.057, 0.57, 5.5, null], "600 K": [0.056, 0.56, 5.4, null], "900 K": [0.055, 0.55, 5.3, null]}, "c": {"300 K": [0.054, 0.54, 5.2, null], "600 K": [0.053, 0.53, 5.1, null], "900 K": [0.052, 0.52, 5.0, null]}}, "fermi_level_above_the_conduction_band_bottom_eV": {"300 K": [-0.06, 0.01, 0.15, null], "600 K": [-0.17, -0.04, 0.14, null], "900 K": [-0.3, -0.12, 0.11, null]}, "conductivity_mass_in_electron_masses": {"300 K": [0.5, 0.5, 0.52, null], "600 K": [0.51, 0.51, 0.53, null], "900 K": [0.53, 0.53, 0.54, null]}, "seebeck_mass_in_electron_masses": {"300 K": [0.5, 0.5, 0.5, null], "600 K": [0.5, 0.5, 0.5, null], "900 K": [0.5, 0.5, 0.5, null]}, "highest_power_factor_over_relaxation_time_1e10_W_per_m_K2_s": {"300 K": 2.9, "600 K": 8.1, "900 K": 14}, "doping_at_that_power_factor_per_cm3": {"300 K": 3e+19, "600 K": 8e+19, "900 K": 1e+20}, "seebeck_coefficient_at_that_power_factor_microvolt_per_K": {"300 K": -129, "600 K": -135, "900 K": -138}, "gap_of_these_bands_eV": 10.17}, "structure": {"cell": {"a": 7.199, "c": 6.981}, "sites": [["Ba", "3a", 0, 0, 0], ["Si", "3b", 0, 0, 0.5], ["F", "18h", 0.1099, 0.8901, 0.643]], "relaxed_in": "r²SCAN", "starting_structure": "a measured one from the Crystallography Open Database"}, "ground_state": {"method": "r²SCAN", "program": "dft", "energy_above_hull_meV_per_atom": 0, "magnetic_order": "none"}, "notes_on_the_results": {"notes": ["The bands are r²SCAN's, corrected by a fit to HSE06's own levels at 60 k-points. Near the edges the fit misses a point that is left out of it by about 1 meV, on average.", "The bands have a gap of 10.17 eV, against a gap of 8.79 eV in r²SCAN with spin–orbit coupling.", "Within 0.3 eV of their bottom, the conduction bands have minima at Γ (one valley).", "A null Seebeck coefficient at one doping is where the Fermi level would lie over 0.5 eV beyond the gap, which wasn't calculated."], "on_the_method": {"known_error": "In our only tests with gaps over 1 eV in r²SCAN, on three oxides and TiCoSb, whose gaps reach 2.2 eV, it fell short of all 14 measured coefficients, typically by a third."}}, "run_times": {"this_property": ["r²SCAN+SOC single point with band energies, 2 runs (8 atoms, 100 k-points): 9 s (bands at 60 k-points) and 10 s (bands at 46 k-points) on 16 vCPUs (AMD EPYC).", "r²SCAN+SOC single point with band energies, 2 runs (8 atoms, 100 k-points, bands at 12 k-points): 13 s each on 4 vCPUs (AMD EPYC).", "Gaussian-process model of a hybrid's correction to the bands, 3 runs: 1 s each on 4 vCPUs (AMD EPYC), summing to 3 s.", "HSE06+SOC single point with band energies, 2 runs (8 atoms, 54 k-points, light settings): 48 s (bands at 28 k-points) and 50 s (bands at 20 k-points) on 16 vCPUs (AMD EPYC).", "BoltzTraP2, band interpolation and Boltzmann transport (8 atoms, 8 bands, 94 irreducible k-points): 4 s on 4 vCPUs (AMD EPYC).", "BoltzTraP2, band interpolation and search for valleys (8 atoms, 8 bands, 94 irreducible k-points): 2 s on 4 vCPUs (AMD EPYC).", "Together these used 34 vCPU-minutes."]}}